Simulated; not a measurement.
{"formula": "Ca3VI8", "space_group": "R-3m", "property": "electric field gradients and quadrupole couplings", "method": {"name": "r²SCAN+U+rVV10 (U = 1 eV on V)", "program": "dft", "known_error": "In our tests on 74 crystals, none a known magnet or with a U, 83 quadrupole couplings lay typically 10% from the measured ones, but small ones can be far off, and in four salts with nearly degenerate d orbitals Fe's Mössbauer splittings were mostly 1.6 to 3 times too large."}, "notes": ["The gradients are for atoms at rest. Vzz is the tensor's principal value of largest size. A coupling is the size of eQVzz/h, for the isotope's tabulated quadrupole moment Q (Stone, IAEA, INDC(NDS)-0833, 2021). A site's number counts its element's sites in the structure's order.", "Spin–orbit coupling is left out, which can move the gradients at and beside I. In our tests it moved some heavy elements' by next to nothing, and Bi's in Bi₂Se₃ by over half.", "The gradients are those of the magnetic state, whose order, uneven filling of the orbitals or slight distortion can give a site a gradient or an asymmetry that the structure's symmetry forbids. Where it makes a site's atoms differ, the largest is given. An NQR line leaves out the hyperfine field of that order, which would split it.", "The remaining notes are on the crystal's structure and ground state.", "In our tests on five chlorides and bromides, the gap in r²SCAN with a U was up to 1.5 eV too narrow.", "r²SCAN+U+rVV10 can choose the wrong magnetic order, or give one to a crystal that really has none."], "structure": {"cell": {"a": 8.746, "c": 20.948}, "sites": [["Ca", "9d", 0.5, 0, 0.5], ["V", "3b", 0, 0, 0.5], ["I", "6c", 0, 0, 0.2523], ["I", "18h", 0.156, 0.844, 0.5818]], "relaxed_in": "r²SCAN+U+rVV10 (U = 1 eV on V)", "starting_structure": "a calculated one from the Alexandria database"}, "values": {"sites": {"Ca": {"Vzz_1e21_V_per_m2": 0.63, "asymmetry": 0.04, "isotope": "43Ca", "quadrupole_coupling_size_MHz": 0.625, "highest_NQR_line_MHz": 0.134}, "V": {"Vzz_1e21_V_per_m2": -0.24, "asymmetry": 0.02, "isotope": "51V", "quadrupole_coupling_size_MHz": 0.296, "highest_NQR_line_MHz": 0.064}, "I1": {"Vzz_1e21_V_per_m2": 0.81, "asymmetry": 0.01, "Vzz_axis": "along c", "isotope": "127I", "quadrupole_coupling_size_MHz": 13.5, "highest_NQR_line_MHz": 4.05}, "I2": {"Vzz_1e21_V_per_m2": 12.7, "asymmetry": 0.0, "Vzz_axis": "towards a neighbouring V", "isotope": "127I", "quadrupole_coupling_size_MHz": 211, "highest_NQR_line_MHz": 63.2}}}, "ground_state": {"method": "r²SCAN+U+rVV10", "program": "dft", "energy_above_hull_meV_per_atom": 18, "magnetic_order": "antiferromagnetic"}, "notes_on_the_results": {"notes": ["By Löwdin's projections, I1's p orbital along the axis of Vzz holds 1.81 electrons, and the two across it 1.80 each on average; I2's p orbital along the axis of Vzz holds 1.77 electrons, and the two across it 1.83 each on average. These counts move charge from anions to cations, so they compare only between sites with like neighbours, and to about 0.03 electron. In our tests an imbalance of under 0.2 electron followed the gradient poorly.", "The remaining notes are on the crystal's structure and ground state.", "The crystal's relaxation began in space group C2/m with 12 atoms in the primitive cell, and ended within 0.03 Å of the higher symmetry of space group R-3m.", "The spins lie 8.6 Å or more apart and hardly couple, so they would be paramagnetic at all but the lowest temperatures."]}, "run_times": {"this_property": ["r²SCAN+U+rVV10 single point with electric field gradients (24 atoms, 48 k-points, spin-polarised): 95 s on 16 vCPUs (Intel Xeon).", "r²SCAN+U+rVV10 single point (24 atoms, 48 k-points, spin-polarised): 97 s on 16 vCPUs (Intel Xeon).", "Together these used 51 vCPU-minutes."]}}